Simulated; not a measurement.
{"film": "CoSi2", "face": "CoSi₂(110)", "precursor": "CoH(PF3)4", "co_reactants": ["SiCl4", "H2"], "about": "A calculated cycle of thermal atomic layer deposition (ALD), in growth on one face of the film itself, so it says nothing of nucleation on another material. Its values are calculated, and use a measurement only where they say so. The precursor and the process may never have been tried, and volatility wasn't calculated. * marks an adsorbed species, (g) a gas and (s) a solid. Formulas show which atoms are joined, and no multiple bonds.", "caveat": "In rev-vdW-DF2's tests of this slab with Cl, CO and an adatom, a finer k-mesh than the energies' moved an energy of adsorption by up to 0.03 eV (1.8%), a wider cell (where the site was the same) by 0.02 eV (1.3%), and more held layers by 0.03 eV (1.8%), where the percentages are of those energies' mean size.", "series": ["Thermal ALD on CoSi₂(110) with SiCl4 and then H2, in which the metal's precursor changes", "Thermal ALD on CoSi₂(110) from CoH(PF3)4, in which the co-reactant changes", "Thermal ALD from CoH(PF3)4 and SiCl4 and then H2, in which the film or its face changes"], "conditions": "CoH(PF3)4 at 10 Pa for 2 s, then SiCl4 at 100 Pa for 10 s, then H2 at 100 Pa for 10 s, each followed by 5 s in vacuum.", "method": {"slab": "The slab was cut from the crystal at rev-vdW-DF2's lattice (a = 5.349 Å), and is 7.6 Å thick, with its lowest 60% of atoms held and Co and Si outermost. In rev-vdW-DF2 its surface energy is 16% above that of the lowest face that was tried, (111), at chemical potentials midway between those of the film's equilibria with its two neighbouring solids.", "dft": "Plane-wave PAW DFT in our DFT code. Each adsorbed fragment and each step was calculated alone on a slab about 11 to 14 Å wide. Learned potentials proposed poses and paths, and rev-vdW-DF2 gave the structures and the adsorbates' harmonic vibrations. r²SCAN+rVV10, optB88-vdW and RPBE are single points on those. optB88-vdW is close kin to rev-vdW-DF2, so their agreement shows little. RPBE has no dispersion, and can leave a molecule unbound on those structures, which acts as a false barrier to its landing, so its kinetics means little for bulky precursors.", "network": "The steps were listed by rule: the loss of each ligand, the scissions of small fragments, chosen transfers of H and of ligands, and the ways to volatile products. A step outside that list may be faster. A metal complex or silane that any of our cycles doses is taken only in the pose in which it lands, even where a step makes it on the face. Some have a form that is lower by 0.2 to about 2 eV, so such a step can be far too slow.", "rates": "Harmonic transition-state theory, on the adsorbates' own modes less a saddle's lowest, with those under 50 cm⁻¹ raised to that, and ideal gases with their full entropy. There's no tunnelling, and equivalent paths count once. Diffusion and a molecule's landing in its adsorbed state are assumed to have no barrier. An atom joins or leaves a solid, with no barrier, as a bare adatom. On a flat face a lone one usually lies well above the solid, so the last ligand may leave more easily at a real step or island. A metal atom can also do so with one of the face's O, as at a kink, and in a further run with one halogen. Either can give etching, which may or may not be real. Where DFT's layers of a compound film's own elements, or of Al or Zn, gather into islands, atoms also pass straight between those and the solids, which can speed etching as well as growth, though a step's values are a lone adatom's. Other atoms first have to leave theirs.", "simulation": "Our own mean-field rate equations, with 15 sites a nm² and nothing fitted to measurements, ran from the clean face for up to 100 cycles. Residues can go on building up for thousands, so even a growth that isn't marked as still changing may later fall, or stop. By-products never return, one with a metal, Si or B but no C or H leaves no faster than its vapour pressure in that functional allows (where it isn't also a reactant, and the calculated solids and 100 Pa of O2 can make it up; RPBE's is often many powers of ten above the others', and can give false etching), and the face keeps its structure. In a cycle, residues stay on top and block the face, and a solid that their chemical potentials favour is only noted. The precursor was also run by itself, on the steps that all its cycles on this face share, and once more with its metal's carbides, nitrides, oxides and phosphides free to grow and one atomic layer of the film within reach. Any carbon of its own can also become graphite, with no barrier, in a third such run, and in no other. In those three its own O, and its N except on a nitride, are crowded as its other fragments are. No other solid has a surface of its own, so the model can miss the growth of an oxide that ends a real window. The cycles ended sooner only where they repeated exactly, or were very slow to integrate. Any others are marked as still changing if their deposit varied by over 5% plus 0.005 atoms a nm² in the last 30, unless they swing. A swing's mean can depend on the time steps. The metal and each calculated compound of the film's two elements can grow, with no barrier to nucleation or to mixing, though a bare metal atom reaches a compound only through its pure solid, and one atomic layer of the earlier film can react in each cycle, or in the whole of a reactant's run by itself. Many windows rest on that depth. Si or B that nothing takes up stays adsorbed, so its dose limits itself by assumption. Bare foreign adatoms that are under 1e-20 a site name no solid, unless the face also holds islands of them, or bare carbon chains.", "crowding": "A fragment's binding weakens as in DFT's layers of it, or of one with the same two or more atoms other than H, and steeply beyond the densest, which a small cell can make too sharp for a large ligand. Any other, and NH3, is raised by the layer's spreading pressure times its van der Waals footprint, and if it's volatile by at most its binding. Any attraction in DFT's layers is left out, unless single atoms gather into islands. A gas with a calculated vapour pressure counts as volatile above 1e-4 Pa, a sharp switch that can itself start or stop the growth. Only this cycle's own layers lend their curves, so another cycle on this face may crowd the same fragment differently. A molecule that may lie on top of the layer takes almost no room, so one that evaporates slowly can pile up past a layer. A metal complex's saddle is raised as its reactants are, and any other by the mean of its two sides. There are no hydrogen bonds between unlike species, so NH3 and H2O are hindered too much. In 5678 of our rev-vdW-DF2 calculations of a fragment or a saddle in a layer of another, made after this rule was chosen, the mean rise was 0.52 eV, and 0.80 eV by this rule, whose mean error was 0.50 eV (77% of the rises' mean size). 40% of those layers were of O, CO, Cl or F, and 75% on pure metals. A full layer can jam, since a step's products need their whole size in it, which can give a false lack of growth. Growth can be very sensitive to those sizes: making one residue 7% smaller cut one cycle's a hundredfold, and giving fragments that differ only in H their own sizes, in place of one, moved some onsets by over 200 K, in several functionals alike. The model also assumes that H crowds only H, that bare metal atoms crowd only each other, that a co-reactant's own O, N, halogen, Si, B, Al or Zn species crowd only each other (but for O beside a halide or oxide precursor), and that all the rest crowd each other. In DFT's layers those groups do crowd each other. The assumption stands in for a real layer's defects and for reactions on top of it, so the groups' amounts can add up to more than a real face holds. One further run has a single group."}, "checks_against_measurements": ["This model missed our pass mark against published processes (70% of each outcome right, and temperatures within 50 K, better than guessing their median and 75% in order). So did an earlier version, whose cases guided its changes. It ran at its own doses, on flat faces, and is fitted to no case, but wasn't built blind to any. Growth counted, self-limited or not, at any temperature that the paper tried, unless one foreign solid stayed favoured. The figures are rev-vdW-DF2's. Its new cases are too few for a pass. Of 6 processes that grew the metal, it grew it in 3, but all of those are just old cases with one more dose. In 6 that grew an oxide or a nitride, it grew no metal, but nothing else either. For 7 precursors, its temperatures of decomposition were a mean 219 K from the published ones (42% of the absolute temperature; +162 K with its sign), or 120 K (23%; +40 K) if their carbon can become graphite, against 85 K for guessing their median. Many of the published ones are only upper bounds, and one is disputed. On the old cases, which are no test of the changes, it grew the metal in 19 of the 24 that did (RPBE in 4, and rev-vdW-DF2 in 2 if every adsorbate crowds every other), and wrongly in 3 of the 11 that didn't. It was off by 78 K (16%; +58 K) in 18 lowest reported temperatures of growth, against 47 K for guessing, and by 267 K (50%; +255 K) in 8 of decomposition, or 126 K (24%; +37 K) with graphite, against 86 K. Temperatures outside 50 to 650 °C count as those ends, and without graphite 9 of the 15 precursors didn't decompose below 650 °C. Most of the processes that grew the metal burn the ligands of Ru, Rh or Ir, and none confirms the model's growth from a chloride, or of a silicide or an aluminide.", "The model also missed our pass mark on published processes for Co, Cu, Ni, Pt, W and four nitrides, with no silicide or aluminide among them. They were listed beforehand, but the model was then changed after runs on closely related cycles, and a few weren't calculated. In rev-vdW-DF2 it grew the metal in 13 of 15 that did (7 if every adsorbate crowds every other, and 4 in RPBE), though two of those were only a Cu precursor's own decomposition. The count stayed at 13 until more of nitrogen's steps were added, which made it 14, but that came after these results had been seen, so the gain is no test. It grew the metal in just 2 of 12 more that had been set aside as poorer tests. It grew a conducting nitride in 2 of 10 that did, and only from 450 °C. Of 28 that gave an oxide, another nitride or nothing, it wrongly grew the conductor in 11 (4 with that crowding), and nothing in 14. With O₂ or O₃ as the only co-reactant, all 12 processes of Co, Cu, Ni and W really gave oxides, but it gave the metal in 7. It was off by a mean 122 K (23% of the absolute temperature; +89 K with its sign) in 11 lowest reported temperatures of growth, most of all on the nitrides, against 79 K for guessing their median. In 11 temperatures of decomposition, many only bounds and none on Cu or Ni, it was off by 264 K (51%; +264 K), or 135 K (26%; +84 K) with graphite, against 66 K. Those figures count as 650 °C the 2 that didn't grow below that, and the 7 that didn't decompose (1 with graphite).", "Against the tabulated enthalpies of 26 whole reactions of 12 precursors (halides, carbonyls and RuO₄), for each molecule of precursor, the mean absolute error was 1.57 eV (47% of the mean size) in rev-vdW-DF2, 1.59 (47%) in r²SCAN+rVV10, 1.94 (57%) in optB88-vdW and 1.76 (52%) in RPBE. Every one was too far uphill in every method, so the methods' spread doesn't show this error. VASP repeated three of them in all but RPBE, and was a further 0.05 to 0.36 eV uphill (2% to 13% of the error). In rev-vdW-DF2, 93 differences between them of over 0.3 eV (5.1 on average) were 15% off, and 95% had the right sign. So rev-vdW-DF2 missed our pass mark (0.5 eV and 15%). For 3 that burn two precursors' ligands, the mean absolute error was 5.53 eV (8.9% of the mean size) in rev-vdW-DF2, 4.46 (7.1%) in r²SCAN+rVV10, 5.67 (9.1%) in optB88-vdW and 4.88 (7.8%) in RPBE. So rev-vdW-DF2 missed our pass mark (the same).", "Against 15 barriers of small molecules on Ru, Rh, Ir and NiAl, derived from measurements (three are those of functionals that match molecular beams, one of them RPBE), the mean absolute error was 0.41 eV (46% of the mean size) in rev-vdW-DF2, 0.50 (55%) in r²SCAN+rVV10, 0.35 (39%) in optB88-vdW and 0.16 (18%) in RPBE. On average rev-vdW-DF2 put the 7 from the gas 0.56 eV (77%) too low, the 5 splittings on the surface 0.29 eV (31%) too low and the 3 recombinations 0.28 eV (22%) too high. In rev-vdW-DF2, 29 differences between them of over 0.2 eV (0.87 on average) were 58% off, and 86% had the right sign. So rev-vdW-DF2 missed our pass mark (0.2 eV and 25%, with differences under 50% off and 85% right in sign). RPBE met it. Trends between faces are barely tested. No measured case had a halogen, a precursor or a large ligand, or was on Mo or a silicide.", "Against 9 binding energies of H, O and small molecules on Ru, Rh and Ir, derived from measurements, the mean absolute error was 0.33 eV (29% of the mean size) in rev-vdW-DF2, 0.49 (43%) in r²SCAN+rVV10, 0.33 (29%) in optB88-vdW and 0.29 (25%) in RPBE. In rev-vdW-DF2, all of them were too strong. RPBE's error is mostly that of NH₃ and two alkanes, which it binds too weakly or not at all. In rev-vdW-DF2, 7 differences between them of over 0.2 eV (0.61 on average) were 25% off, and 100% had the right sign. So rev-vdW-DF2 missed our pass mark (0.2 eV and 25%, with differences under 50% off and 85% right in sign). Trends between faces are barely tested. No measured case had a halogen, a precursor or a large ligand, or was on Mo or a compound."], "this_network": {"fragments": 60, "steps": {"with a saddle": 71, "with no saddle on their lowest proposed path": 1, "with an estimated top": 3, "dropped, since a fragment of theirs falls apart by itself": 5}, "layers": 11}, "how_steps_are_given": "Each functional's list is the reaction energy and the barrier (electronic, in eV), and log10 of the rate constant per second at 200, 300 and 400 °C. All are for the bare face, and count from reactants that lie apart, so crowding changes them. A rate is the constant times each reactant's coverage, and a landing's is for one site at its dose's pressure. The bonds and the prefactor are rev-vdW-DF2's, and the prefactor goes with the electronic barrier at 300 °C. The lists of fastest steps rank only scissions, chosen transfers and desorption, and not additions or most other reverse steps, which may be faster.", "cycle": {"simulation": "rev-vdW-DF2's at 400 °C", "outcome": "no growth of CoSi2", "route": "A closed route for one unit of film, which doesn't run at any useful rate. It's pieced together from the commonest steps in any of that simulation's cycles, with a preference for taking up a co-reactant and for ordinary by-products.", "net": {"reaction": "CoH(PF3)4(g) + 2 SiCl4(g) + 7/2 H2(g) → CoSi2(s) + 4 PF3(g) + 8 HCl(g)", "electronic energy, and free energy at 200, 300 and 400 °C with each gas at 1 bar, in eV": {"rev-vdW-DF2": [6.61, 2.12, 1.25, 0.38], "r²SCAN+rVV10": [7.87, 3.38, 2.51, 1.64], "optB88-vdW": [7.09, 2.6, 1.72, 0.86], "RPBE": [5.68, 1.19, 0.32, -0.55]}, "agreement": "The functionals agree on the sign at 300 °C, where they differ by up to 2.19 eV, or 151% of its mean size.", "by_other_methods": {"about": "Enthalpy at 298 K, partly from measurement. The gases and the solid's free atoms are in each method, in Gaussians, with rev-vdW-DF2's vibrations. The atoms condense by their elements' measured enthalpies of sublimation (CRC Handbook, 2000), and a compound forms from its elements in rev-vdW-DF2. It has no spin–orbit coupling, whose lowering of a heavy atom would put deposition further downhill. No rate or simulation uses it. Against the tabulated enthalpies of 12 reductions of gaseous halides and oxides by H₂, the mean absolute error was 0.46 eV (20% of the mean size) in ωB97M-V, 0.55 (23%) in ωB97M(2) and 0.35 (15%) in CCSD(T). So ωB97M-V missed our pass mark (0.5 eV and 15%). On the 26 reactions by which the slabs' methods were checked, the mean absolute error was 0.72 eV (21% of the mean size) in ωB97M-V, 0.85 (25%) in ωB97M(2) and 0.32 (9.4%) in CCSD(T). On the 3 that burn ligands, the mean absolute error was 1.68 eV (2.7% of the mean size) in ωB97M-V, 1.68 (2.7%) in ωB97M(2) and 0.32 (2.1%) in CCSD(T) (on the 1 that gave a value). No scored case had Rh or Ir. The double hybrid ωB97M(2) can break down on Ni and Co complexes: it gives 4.0 eV for Ni(CO)4 → Ni + 4 CO, over twice CCSD(T)'s 1.9. No scored case had Co.", "enthalpy_at_25_°C_eV": {"ωB97M-V": 5.5, "ωB97M(2)": 8.56}}}, "doses": [{"dose": "CoH(PF3)4", "sum": "CoH(PF3)4(g) + 2 Si* → CoSi2(s) + 4 PF3(g) + 1/2 H2(g)", "steps": [{"step": "CoH(PF3)4(g) → CoH(PF3)4*", "rev-vdW-DF2": [-0.54, 0.0, 3.6, 3.3, 2.8], "r²SCAN+rVV10": [-0.65, 0.0, 3.6, 3.6, 3.5], "optB88-vdW": [-0.75, 0.0, 3.6, 3.6, 3.5], "RPBE": [0.27, 0.27, -4.5, -3.8, -3.3]}, {"step": "CoH(PF3)4* → Co(PF3)4* + H*", "rev-vdW-DF2": [0.33, 0.55, 8.0, 8.8, 9.5], "r²SCAN+rVV10": [0.26, 0.59, 7.5, 8.5, 9.2], "optB88-vdW": [0.31, 0.54, 8.0, 8.9, 9.5], "RPBE": [0.83, 1.01, 3.1, 4.8, 6.0], "bonds_at_the_saddle": "Co–H 2.33 Å", "log10_prefactor": 13.6}, {"step": "Co(PF3)4* → Co(PF3)3* + PF3*", "rev-vdW-DF2": [-2.9, 0.36, 7.2, 7.9, 8.4], "r²SCAN+rVV10": [-3.31, 0.17, 9.3, 9.6, 9.8], "optB88-vdW": [-2.71, 0.45, 6.3, 7.1, 7.7], "RPBE": [-2.54, 0.93, 1.2, 2.9, 4.1], "bonds_at_the_saddle": "Co–P 2.22 Å", "log10_prefactor": 11.1}, {"step": "Co(PF3)3* → Co(PF3)2* + PF3*", "rev-vdW-DF2": [-0.24, 0.82, 3.9, 5.4, 6.5], "r²SCAN+rVV10": [-0.16, 1.01, 1.9, 3.8, 5.1], "optB88-vdW": [-0.28, 0.79, 4.3, 5.7, 6.8], "RPBE": [-0.44, 0.87, 3.4, 5.0, 6.2], "bonds_at_the_saddle": "Co–P 2.17 Å", "log10_prefactor": 12.7}, {"step": "Co(PF3)2* → Co(PF3)* + PF3*", "rev-vdW-DF2": [-1.62, 0.39, 9.0, 9.7, 10.2], "r²SCAN+rVV10": [-1.81, 0.46, 8.2, 9.0, 9.6], "optB88-vdW": [-1.46, 0.45, 8.3, 9.1, 9.7], "RPBE": [-1.59, 0.47, 8.0, 8.9, 9.5], "bonds_at_the_saddle": "Co–P 2.15 Å", "log10_prefactor": 13.1}, {"step": "Co(PF3)* → Co* + PF3*", "rev-vdW-DF2": [-0.19, 0.79, 4.2, 5.7, 6.7], "r²SCAN+rVV10": [-0.12, 0.9, 3.0, 4.7, 5.8], "optB88-vdW": [-0.24, 0.83, 3.8, 5.4, 6.4], "RPBE": [-0.26, 0.84, 3.7, 5.2, 6.3], "bonds_at_the_saddle": "Co–P 2.35 Å", "log10_prefactor": 12.6}, {"step": "PF3* → PF3(g)", "times": "4", "rev-vdW-DF2": [1.46, 1.46, 2.0, 4.5, 6.3], "r²SCAN+rVV10": [1.79, 1.79, -1.5, 1.6, 3.8], "optB88-vdW": [1.47, 1.47, 1.9, 4.4, 6.2], "RPBE": [0.94, 0.94, 7.6, 9.1, 10.1], "log10_prefactor": 17.3}, {"step": "2 H* → H2*", "times": "1/2", "rev-vdW-DF2": [0.13, 0.34, 10.7, 11.4, 11.8], "r²SCAN+rVV10": [0.29, 0.49, 9.2, 10.1, 10.7], "optB88-vdW": [0.09, 0.34, 10.7, 11.4, 11.8], "RPBE": [0.07, 0.31, 11.1, 11.7, 12.1], "bonds_at_the_saddle": "H–H 1.38 Å", "log10_prefactor": 14.4}, {"step": "H2* → H2(g)", "times": "1/2", "rev-vdW-DF2": [0.39, 0.39, 11.3, 11.8, 12.2], "r²SCAN+rVV10": [0.52, 0.52, 9.9, 10.7, 11.2], "optB88-vdW": [0.36, 0.36, 11.6, 12.1, 12.4], "RPBE": [0.22, 0.22, 13.0, 13.1, 13.1], "log10_prefactor": 15.3}, {"step": "Co* → Co(s)", "reaction_energy_eV": {"rev-vdW-DF2": 1.18, "r²SCAN+rVV10": 1.08, "optB88-vdW": 1.07, "RPBE": 1.26}}, {"step": "1/2 Co(s) + Si* → 1/2 CoSi2(s)", "times": "2", "reaction_energy_eV": {"rev-vdW-DF2": -0.68, "r²SCAN+rVV10": -0.55, "optB88-vdW": -0.61, "RPBE": -0.56}}]}, {"dose": "SiCl4", "sum": "3 CoSi2(s) + 2 SiCl4(g) → 3 Co* + 8 SiCl*", "steps": [{"step": "SiCl4(g) → SiCl4*", "times": "2", "rev-vdW-DF2": [-0.42, 0.0, 4.8, 4.8, 4.7], "r²SCAN+rVV10": [-0.51, 0.0, 4.8, 4.8, 4.7], "optB88-vdW": [-0.53, 0.0, 4.8, 4.8, 4.7], "RPBE": [0.26, 0.26, -1.3, -0.6, 0.0]}, {"step": "SiCl4* → SiCl3* + Cl*", "times": "2", "rev-vdW-DF2": [-0.99, 0.47, 7.2, 8.1, 8.7], "r²SCAN+rVV10": [-1.09, 0.6, 5.8, 6.9, 7.7], "optB88-vdW": [-0.89, 0.51, 6.8, 7.8, 8.4], "RPBE": [-0.53, 0.81, 3.6, 5.0, 6.1], "bonds_at_the_saddle": "Si–Cl 2.06 Å", "log10_prefactor": 12.2}, {"step": "SiCl3* → SiCl2* + Cl*", "times": "2", "rev-vdW-DF2": [-0.01, 0.15, 10.9, 11.2, 11.4], "r²SCAN+rVV10": [-0.1, 0.13, 11.2, 11.4, 11.6], "optB88-vdW": [0.0, 0.17, 10.6, 11.0, 11.2], "RPBE": [0.01, 0.17, 10.6, 11.0, 11.2], "bonds_at_the_saddle": "Cl–Si 2.56 Å", "log10_prefactor": 12.5}, {"step": "SiCl2* → SiCl* + Cl*", "times": "2", "rev-vdW-DF2": [-0.48, 0.34, 9.2, 9.9, 10.3], "r²SCAN+rVV10": [-0.7, 0.31, 9.6, 10.1, 10.5], "optB88-vdW": [-0.32, 0.47, 7.9, 8.7, 9.3], "RPBE": [-0.48, 0.35, 9.2, 9.8, 10.2], "bonds_at_the_saddle": "Si–Cl 2.61 Å", "log10_prefactor": 12.8}, {"step": "1/2 CoSi2(s) → 1/2 Co(s) + Si*", "times": "6", "reaction_energy_eV": {"rev-vdW-DF2": 0.68, "r²SCAN+rVV10": 0.55, "optB88-vdW": 0.61, "RPBE": 0.56}}, {"step": "Co(s) → Co*", "times": "3", "reaction_energy_eV": {"rev-vdW-DF2": -1.18, "r²SCAN+rVV10": -1.08, "optB88-vdW": -1.07, "RPBE": -1.26}}, {"step": "Cl* + Si* → SiCl*", "times": "6", "rev-vdW-DF2": [-0.43, 0.52, 7.6, 8.6, 9.2], "r²SCAN+rVV10": [-0.47, 0.76, 5.0, 6.4, 7.4], "optB88-vdW": [-0.31, 0.54, 7.4, 8.4, 9.1], "RPBE": [-0.6, 0.61, 6.7, 7.8, 8.6], "bonds_at_the_saddle": "Si–Cl 2.77 Å", "log10_prefactor": 13.1}]}, {"dose": "H2", "sum": "3 Co* + 4 H2(g) + 8 SiCl* → 3 CoSi2(s) + 8 HCl(g) + 2 Si*", "steps": [{"step": "H2(g) → H2*", "times": "4", "rev-vdW-DF2": [-0.39, 0.0, 5.8, 5.7, 5.7], "r²SCAN+rVV10": [-0.52, 0.0, 5.8, 5.7, 5.7], "optB88-vdW": [-0.36, 0.0, 5.8, 5.7, 5.7], "RPBE": [-0.22, 0.0, 5.7, 5.5, 5.3]}, {"step": "SiCl* → Cl* + Si*", "times": "8", "rev-vdW-DF2": [0.43, 0.95, 2.8, 4.5, 5.8], "r²SCAN+rVV10": [0.47, 1.23, -0.3, 2.0, 3.6], "optB88-vdW": [0.31, 0.86, 3.8, 5.4, 6.5], "RPBE": [0.6, 1.21, 0.0, 2.2, 3.8], "bonds_at_the_saddle": "Si–Cl 2.77 Å", "log10_prefactor": 12.9}, {"step": "H2* → 2 H*", "times": "4", "rev-vdW-DF2": [-0.13, 0.21, 12.0, 12.3, 12.5], "r²SCAN+rVV10": [-0.29, 0.2, 12.2, 12.5, 12.7], "optB88-vdW": [-0.09, 0.25, 11.7, 12.0, 12.3], "RPBE": [-0.07, 0.24, 11.8, 12.1, 12.3], "bonds_at_the_saddle": "H–H 1.38 Å", "log10_prefactor": 14.2}, {"step": "Cl* + H* → HCl*", "times": "8", "rev-vdW-DF2": [1.09, 1.17, 1.6, 3.7, 5.1], "r²SCAN+rVV10": [1.31, 1.41, -1.0, 1.5, 3.3], "optB88-vdW": [1.06, 1.15, 1.7, 3.8, 5.2], "RPBE": [0.92, 1.01, 3.2, 5.0, 6.3], "bonds_at_the_saddle": "Cl–H 1.47 Å", "log10_prefactor": 13.9}, {"step": "HCl* → HCl(g)", "times": "8", "rev-vdW-DF2": [0.28, 0.28, 11.7, 12.0, 12.2], "r²SCAN+rVV10": [0.34, 0.34, 10.9, 11.4, 11.7], "optB88-vdW": [0.31, 0.31, 11.3, 11.7, 12.0], "RPBE": [-0.08, 0.0, 13.0, 13.1, 13.1], "log10_prefactor": 14.4}, {"step": "Co* → Co(s)", "times": "3", "values": "as above"}, {"step": "Co(s) + Si* → CoSi(s)", "times": "3", "reaction_energy_eV": {"rev-vdW-DF2": -1.18, "r²SCAN+rVV10": -0.94, "optB88-vdW": -1.02, "RPBE": -1.03}}, {"step": "CoSi(s) + Si* → CoSi2(s)", "times": "3", "reaction_energy_eV": {"rev-vdW-DF2": -0.18, "r²SCAN+rVV10": -0.16, "optB88-vdW": -0.19, "RPBE": -0.08}}]}]}, "competing_reactions": {"fastest_steps_of_each_reactant_and_ligand": {"CoH(PF3)4*": [{"step": "CoH(PF3)4* → CoH(PF3)4(g)", "rev-vdW-DF2": [0.54, 0.54, 12.5, 13.1, 13.1], "r²SCAN+rVV10": [0.65, 0.65, 11.3, 12.4, 13.0], "optB88-vdW": [0.75, 0.75, 10.3, 11.5, 12.3], "RPBE": [-0.27, 0.0, 13.0, 13.1, 13.1], "log10_prefactor": 17.9}, {"step": "CoH(PF3)4* → Co(PF3)4* + H*", "values": "as above"}, {"step": "CoH(PF3)4* + H* → Co(PF3)4* + H2*", "rev-vdW-DF2": [0.46, 0.67, 7.2, 8.3, 9.2], "r²SCAN+rVV10": [0.55, 0.9, 4.6, 6.2, 7.4], "optB88-vdW": [0.4, 0.65, 7.4, 8.5, 9.3], "RPBE": [0.9, 0.9, 3.5, 5.3, 6.6], "bonds_at_the_saddle": "Co–H 2.30 Å, H–H 0.91 Å", "log10_prefactor": 14.2}], "SiCl4*": [{"step": "SiCl4* → SiCl4(g)", "rev-vdW-DF2": [0.42, 0.42, 11.8, 12.4, 12.7], "r²SCAN+rVV10": [0.51, 0.51, 10.9, 11.6, 12.1], "optB88-vdW": [0.53, 0.53, 10.6, 11.4, 11.9], "RPBE": [-0.26, 0.0, 13.0, 13.1, 13.1], "log10_prefactor": 16.1}, {"step": "SiCl4* → SiCl3* + Cl*", "values": "as above"}], "H2*": [{"step": "H2* → 2 H*", "values": "as above"}, {"step": "H2* → H2(g)", "values": "as above"}], "PF3*": [{"step": "PF3* → PF2* + F*", "rev-vdW-DF2": [0.03, 0.87, 3.6, 5.1, 6.3], "r²SCAN+rVV10": [0.01, 0.93, 3.0, 4.7, 5.9], "optB88-vdW": [0.02, 0.89, 3.4, 5.0, 6.1], "RPBE": [0.13, 0.99, 2.3, 4.1, 5.4], "bonds_at_the_saddle": "P–F 2.02 Å", "log10_prefactor": 12.8}, {"step": "PF3* → PF3(g)", "values": "as above"}]}, "the_precursor_alone": {"about": "One dose and purge of the precursor on the clean face at 400 °C, in rev-vdW-DF2's simulation.", "gases_given_off_less_taken_up_per_nm2": {"SiF2(g)": 1.4, "PF3(g)": 1.3, "CoH(PF3)4(g)": -0.56, "H2(g)": 0.28}, "left_on_each_nm2": {"Si*": 6.2, "Co*": 3.9, "P*": 0.97, "SiF*": 0.2}, "one_of_its_routes": "CoH(PF3)4(g) → Co* + 4 PF3(g) + 1/2 H2(g)", "steps": [{"step": "CoH(PF3)4(g) → CoH(PF3)4*", "values": "as above"}, {"step": "CoH(PF3)4* → Co(PF3)4* + H*", "values": "as above"}, {"step": "Co(PF3)4* → Co(PF3)3* + PF3*", "values": "as above"}, {"step": "Co(PF3)3* → Co(PF3)2* + PF3*", "values": "as above"}, {"step": "Co(PF3)2* → Co(PF3)* + PF3*", "values": "as above"}, {"step": "Co(PF3)* → Co* + PF3*", "values": "as above"}, {"step": "PF3* → PF3(g)", "times": "4", "values": "as above"}, {"step": "2 H* → H2*", "times": "1/2", "values": "as above"}, {"step": "H2* → H2(g)", "times": "1/2", "values": "as above"}]}, "by_thermodynamics": {"about": "Each reactant's most favourable overall reaction by itself or with the film, whatever its rate, among the calculated solids and this network's gases, by rev-vdW-DF2's free energy at 300 °C.", "CoH(PF3)4": {"reaction": "2 CoSi2(s) + CoH(PF3)4(g) → 2 CoP2(s) + CoSi(s) + 3 SiF4(g) + 1/2 H2(g)", "electronic energy, and free energy at 200, 300 and 400 °C with each gas at 1 bar, in eV": {"rev-vdW-DF2": [-9.94, -11.48, -11.77, -12.06], "r²SCAN+rVV10": [-9.91, -11.46, -11.75, -12.03], "optB88-vdW": [-10.19, -11.74, -12.03, -12.31], "RPBE": [-9.32, -10.87, -11.16, -11.44]}, "agreement": "The functionals agree on the sign at 300 °C, where they differ by up to 0.87 eV, or 7% of its mean size."}, "SiCl4": "none", "H2": "none"}, "decomposition_in_the_gas": {"method": "Single points in Gaussian bases in our DFT code, on PBE0-D3(BJ) structures, for the single steps that a search with the learned potential OrbMol-v2 found likeliest. Saddles have transition-state theory's rates, and bonds that break without one a ceiling, from rejoining at every collision. The rates are for 10 Pa of the vapour in 100 Pa of N2, and are forward ones alone, so less is lost where the products rejoin. Surfaces, chains and routes of several steps aren't counted, and can be far faster. Against 5 measured rates of silanes' and aluminium alkyls' eliminations at high pressure, the rates were off by a mean factor of 18.1 in ωB97M-V, 19.8 in PBE0-D3(BJ) and 86.0 in r²SCAN-D4. As free-energy barriers, in ωB97M-V, 8 differences between them of over 0.2 eV (0.68 on average) were 29% off, and 100% had the right sign. So ωB97M-V missed our pass mark (tenfold, with differences under 50% off and 85% right in sign). No transition metal's rate was checked, nor the slowing at low pressure. These rates aren't in the simulation.", "CoH(PF3)4": {"fastest_at_400_°C": "CoH(PF3)4 → CoH(PF3)3 + PF3", "log10 of a ceiling on the calculated channels' forward rate per second at 200, 300 and 400 °C": {"ωB97M-V": [-0.3, 3.3, 5.7], "PBE0-D3(BJ)": [-1.5, 2.3, 5.0], "r²SCAN-D4": [-3.6, 0.6, 3.5], "ωB97M(2)": [-6.0, -1.4, 1.8], "CCSD(T)": [-2.4, 1.6, 4.3]}}, "SiCl4": {"fastest_at_400_°C": "SiCl4 → SiCl3 + Cl", "log10 of a ceiling on the calculated channels' forward rate per second at 200, 300 and 400 °C": {"ωB97M-V": [-33.7, -25.2, -19.3], "PBE0-D3(BJ)": [-31.8, -23.6, -18.0], "r²SCAN-D4": [-31.6, -23.5, -17.9], "ωB97M(2)": [-33.3, -24.9, -19.1], "CCSD(T)": [-32.7, -24.4, -18.6]}}, "H2": {"fastest_at_400_°C": "H2 → 2 H", "log10 of a ceiling on the calculated channels' forward rate per second at 200, 300 and 400 °C": {"ωB97M-V": [-39.8, -31.6, -25.8], "PBE0-D3(BJ)": [-38.0, -30.1, -24.5], "r²SCAN-D4": [-39.4, -31.3, -25.6], "ωB97M(2)": [-39.8, -31.6, -25.8], "CCSD(T)": [-40.2, -31.9, -26.1]}}}}, "simulated_growth": {"about": "Simulated every 25 °C. Growth is the metal's atoms a nm² in the last cycle, and counts from 0.15. It's unlimited, as in chemical vapour deposition, if it's over 30 or if a dose of the precursor by itself still deposits over a quarter as much after 200 to 1,900 s of it, on the shared steps, which lack any traps or routes that this cycle's add. That deposit may then still be changing, by tenfold or more. What one reactant deposits otherwise is named at about that share, and etching is a net loss of the metal. Such rates assume an endless supply of gas. Self-limited growth needn't be saturated, since the cycle may clear the residues that stop a reactant by itself. A window is where growth is self-limited, the metal's share of the deposit is within 9 at.% of the film's, the precursor doesn't go on depositing with its residues, and no foreign solid is named. One is named only if it's favoured at the end of every dose (in unlimited growth, of the precursor's), among the elements and the incomplete set of compounds, nearly all binary, that were calculated. The face also has to hold over one atom a nm² of each of its foreign elements, even if only in whole ligands, so a solid may be favoured within a window too. Of several, the one that gains most for each of its atoms is named, though another may be more stable. All four functionals put every checked deposition from a halide, a carbonyl or RuO4 too far uphill, by about half of its enthalpy's mean size, so a lack of growth, or etching, may be false even where they agree.", "doubt": "Any metal from the precursor by itself grows at this compound face's rates, though it would soon cover the face, so such growth may be false. ", "rev-vdW-DF2": {"outcomes": {"50 to 450 °C": "no growth of CoSi2", "475 to 500 °C": "no growth of CoSi2; a dose converts or removes nearly all of the main solid within reach, so the amounts may depend on that assumed depth", "525 to 650 °C": "no growth of CoSi2, with solid Co2P favoured; a dose converts or removes nearly all of the main solid within reach, so the amounts may depend on that assumed depth"}, "°C": [100, 150, 200, 250, 300, 350, 400], "Co in a cycle": [0, 0, 0, 0.0052, 0.011, 0.011, 0.015], "Si in a cycle": [-0.0062, -0.0066, 0, 0.031, 0.021, 0.021, 0.03], "Co from the precursor alone": [0, 0, 0, 0.006, 0.0071, 0.0062, 0.011], "still_changing_in_the_last_cycle": "275 to 350 and 400 to 650 °C", "at_400_°C_where_the_cycles_give_no_growth": {"left_on_each_nm2": {"Si*": 15, "P*": 2.8, "Co*": 2.6, "SiCl*": 0.093}, "most_limiting_step": "CoH(PF3)4* → Co(PF3)4* + H*, in the dose and purge of CoH(PF3)4. Its barrier on the bare face is 0.55 eV. Made ten times faster both ways, it raises the growth a few cycles later from 0.015 to 0.11, the most of 16 tried that pile up no residue. Over the last 20 of 200 more cycles the mean growth is 0.039 with that haste, and 0.0098 without."}}, "r²SCAN+rVV10": {"outcomes": {"50 to 600 °C": "no growth of CoSi2", "625 to 650 °C": "no growth of CoSi2; a dose converts or removes nearly all of the main solid within reach, so the amounts may depend on that assumed depth"}, "°C": [100, 150, 200, 250, 300, 350, 400], "Co in a cycle": [0, 0, 0, 0, 0, 0, 0], "Si in a cycle": [0, 0, 0, 0.016, 0.01, 0.0079, 0.006], "Co from the precursor alone": [0.017, 0, 0, 0, 0, 0, 0], "still_changing_in_the_last_cycle": "275 to 400 and 600 °C", "at_400_°C_where_the_cycles_give_no_growth": {"left_on_each_nm2": {"Si*": 15, "Co*": 2.7, "P*": 2.6, "SiCl*": 0.12}, "most_limiting_step": "None was confirmed. Making Cl* + H* → HCl* ten times faster both ways raises the growth a few cycles later from 0.0027 to 0.0045, the most of 17 tried that pile up no residue, but that gain fades. Over the last 20 of 200 more cycles the mean growth is 0.0012 with that haste, and 0.0012 without. No other step was followed so long."}}, "optB88-vdW": {"outcomes": {"50 to 350 °C": "no growth of CoSi2", "375 to 400 °C": "no growth of CoSi2; a dose converts or removes nearly all of the main solid within reach, so the amounts may depend on that assumed depth", "425 to 450 °C": "no growth of CoSi2, with solid CoP favoured; a dose converts or removes nearly all of the main solid within reach, so the amounts may depend on that assumed depth", "475 °C": "no growth of CoSi2, with solid Co2P favoured; a dose converts or removes nearly all of the main solid within reach, so the amounts may depend on that assumed depth", "500 to 525 °C": "self-limited growth, off the film's composition, with solid Co2P favoured; a dose converts or removes nearly all of the main solid within reach, so the amounts may depend on that assumed depth", "550 to 625 °C": "self-limited growth, off the film's composition, with solid Co2P favoured", "650 °C": "self-limited growth, off the film's composition, with solid Co2P favoured; the precursor by itself deposits more if its residues can form Co2P"}, "°C": [100, 150, 200, 250, 300, 350, 400], "Co in a cycle": [0, 0, 0, 0.013, 0.013, 0.042, 0.082], "Si in a cycle": [0, 0, 0.026, 0.027, 0.026, 0.041, 0.049], "Co from the precursor alone": [0, 0, 0, 0.0063, 0.016, 0.029, 0.028], "still_changing_in_the_last_cycle": "250 to 650 °C", "earlier_cycles_that_did_grow_where_the_last_doesn't,_if_ten_or_more": {"300 °C": 18, "325 °C": 24, "350 °C": 10, "375 °C": 28, "400 °C": 36}, "at_400_°C_where_the_cycles_give_no_growth": {"left_on_each_nm2": {"Co*": 5.0, "P*": 4.9, "CoCl*": 0.7}, "most_limiting_step": "CoH(PF3)4* → Co(PF3)4* + H*, in the dose and purge of CoH(PF3)4. Its barrier on the bare face is 0.54 eV. Made ten times faster both ways, it raises the growth a few cycles later from 0.07 to 0.23, the most of 15 tried that pile up no residue. Over the last 20 of 200 more cycles the mean growth is 0.11 with that haste, and 0.04 without."}}, "RPBE": {"outcomes": {"50 to 650 °C": "no growth of CoSi2"}, "°C": [100, 150, 200, 250, 300, 350, 400], "Co in a cycle": [0, 0, 0, 0, 0, 0, 0], "Si in a cycle": [0, 0, 0, 0, 0, 0, 0], "Co from the precursor alone": [0, 0, 0, 0, 0, 0, "etches all within reach"], "where_the_film_loses_almost_only_Si,_which_can't_last": "450 to 650 °C", "at_400_°C_where_the_cycles_give_no_growth": {"left_on_each_nm2": {"Si*": 10, "Co*": 4.6}}}, "rev-vdW-DF2, if every adsorbate crowds every other": {"50 to 650 °C": "no growth of CoSi2"}, "rev-vdW-DF2, if a metal atom can join or leave the film with one halogen, as at a kink": {"50 to 450 °C": "no growth of CoSi2", "475 to 500 °C": "no growth of CoSi2; a dose converts or removes nearly all of the main solid within reach, so the amounts may depend on that assumed depth", "525 to 650 °C": "no growth of CoSi2, with solid Co2P favoured; a dose converts or removes nearly all of the main solid within reach, so the amounts may depend on that assumed depth"}}, "one_simulated_cycle": {"about": "Cycle 100 of rev-vdW-DF2's simulation at 400 °C, on each nm². Only the largest amounts are given.", "doses": [{"dose": "CoH(PF3)4", "gases_given_off_less_taken_up": {"PF3(g)": 0.056, "CoH(PF3)4(g)": -0.015, "H2(g)": 0.0076}, "left_after_its_purge": {"Si*": 14, "P*": 2.8, "Co*": 2.6, "SiCl*": 0.093}, "change_in_solids": {}}, {"dose": "SiCl4", "gases_given_off_less_taken_up": {"SiCl4(g)": -0.04}, "left_after_its_purge": {"Si*": 14, "P*": 2.8, "Co*": 2.5, "SiCl*": 0.25}, "change_in_solids": {"CoSi2(s)": 0.084}}, {"dose": "H2", "gases_given_off_less_taken_up": {"HCl(g)": 0.16, "H2(g)": -0.082}, "left_after_its_purge": {"Si*": 15, "P*": 2.8, "Co*": 2.6, "SiCl*": 0.093}, "change_in_solids": {"CoSi2(s)": -0.082}}]}, "simulated_window_up_to_400_°C": {"rev-vdW-DF2": "none", "r²SCAN+rVV10": "none", "optB88-vdW": "none", "RPBE": "none", "agreement": "No functional has one.", "rev-vdW-DF2, if every adsorbate crowds every other": "none", "rev-vdW-DF2, if a metal atom can join or leave the film with one halogen, as at a kink": "none"}}